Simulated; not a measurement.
{"formula": "K2Np2VS6", "space_group": "C2/m", "property": "band gap", "method": {"name": "HSE06, without phonons or spin–orbit coupling", "program": "dft", "known_error": "We have no test on such magnets, and in our tests on four magnetic dioxides of actinides HSE06 missed the measured gap by 0.3 eV on average."}, "notes": ["The least direct gap is taken within one spin.", "HSE06's band edges were sought on its k-mesh, at points where the ground state's bands lie at or near their edges, and where its own levels pointed to a narrower gap. So a place that symmetry doesn't fix is usually taken from those bands, and is only rough.", "HSE06 can open a false gap in a magnetic chalcogenide, pnictide or intermetallic compound of V, Cr, Fe, Co or Ni that is really a metal, or make a real gap far too wide: in one of our tests three times the measured one.", "Spin–orbit coupling, which is left out, splits a partly filled f shell, and may change this gap markedly.", "Coordinates of k are in the reciprocal axes of the conventional cell.", "The remaining notes are on the crystal's structure and ground state.", "A partly filled 5f shell has several states in r²SCAN, and a calculation can end in one that is up to 0.1 eV per atom above the lowest, with another gap and another ranking of the magnetic orders.", "The ground state's moments on neptunium are the spins alone, without the orbital moments that spin–orbit coupling brings. The real moments on neptunium, and their order, may be quite different, or they may vanish.", "r²SCAN puts the filled 5f levels of neptunium too high and the empty ones too low, so the real gap may be much wider than r²SCAN's.", "r²SCAN+rVV10 can choose the wrong magnetic order, or give one to a crystal that really has none."], "caution": "The crystal's structure or ground state is in some doubt; see the notes after the results.", "structure": {"cell": {"a": 6.729, "b": 11.522, "c": 7.758, "beta": 106.84}, "sites": [["K", "4g", 0, 0.1686, 0], ["Np", "4h", 0, 0.3335, 0.5], ["V", "2c", 0, 0, 0.5], ["S", "4i", 0.2486, 0, 0.3063], ["S", "8j", 0.2248, 0.1588, 0.6953]], "relaxed_in": "r²SCAN+rVV10", "starting_structure": "a calculated one from the Alexandria database"}, "values": {"band_gap_eV": 1.49, "gap_type": "indirect, but nearly direct", "valence_top_at": "near k = (0.33, 0.33, 0.33)", "conduction_bottom_at": "Γ", "least_direct_gap_eV": 1.51, "least_direct_gap_at": "zone-boundary point k = (0, 0, 0.5)", "band_gap_with_spin_orbit_eV": null}, "ground_state": {"method": "r²SCAN+rVV10", "program": "dft", "energy_above_hull_meV_per_atom": 46, "band_gap_eV": 0.42, "band_gap_with_spin_orbit_eV": 0.37, "magnetic_order": "ferromagnetic", "kind_of_order_is_decided_in_this_method": false}, "notes_on_the_results": {"notes": ["Both edges belong to the majority spin.", "HSE06 with spin–orbit coupling isn't set up here for magnets. The change that the coupling makes in r²SCAN+rVV10 would leave a gap of 1.43 eV, but what it does to this partly filled shell there needn't hold in HSE06.", "The remaining notes are on the crystal's structure and ground state.", "The magnetic order is undecided, since the lowest states are too close to rank with confidence."]}, "run_times": {"this_property": ["HSE06 single point with band energies, 2 runs (11 atoms, 3×3×3 k-mesh, bands at 5 k-points, spin-polarised): 2.8 to 4.0 min each on 16 vCPUs (Intel Xeon).", "PBEsol+U single point, 2 runs (11 atoms, 12 k-points, spin-polarised): 11 to 28 s each on 4 vCPUs (Intel Xeon).", "PBEsol+U search for the lowest filling of the orbitals (11 atoms, 12 k-points, spin-polarised, light settings): 2.9 min on 4 vCPUs (Intel Xeon).", "Together these used 2.1 vCPU-hours."]}}